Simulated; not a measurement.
{"formula": "BaCaGe", "space_group": "Pnma", "property": "infrared spectrum", "method": {"name": "r²SCAN, from the harmonic vibrations at Γ and the Born charges", "program": "dft", "known_error": "In our tests of r²SCAN on 200 measured infrared and Raman lines of 41 crystals, half of the frequencies were within 1.6% and nine in ten within 7%, soft ones worst, but no intensity was compared with a measurement."}, "notes": ["By symmetry, the optical modes are 6Ag + 3B1g + 6B2g + 3B3g, seen in Raman spectra alone; 5B1u + 2B2u + 5B3u, seen in infrared spectra alone; and 3Au, seen in neither.", "The lines are at their harmonic, transverse frequencies. Stability away from Γ wasn't calculated. Intensities are areas, averaged over directions and for a mole of the formula as it's written. A relative one has the largest as 100, and is null where symmetry forbids the line. Brackets give the direction of the field that is absorbed. Only the main shares of the kinetic energy are given. A line with no motion named may still stretch bonds."], "caution": "Some of these results are doubtful; see the notes after them.", "structure": {"cell": {"a": 8.599, "b": 5.093, "c": 9.133}, "sites": [["Ba", "4c", 0.0276, 0.25, 0.1766], ["Ca", "4c", 0.1417, 0.25, 0.5759], ["Ge", "4c", 0.2825, 0.25, 0.8931]], "relaxed_in": "r²SCAN", "starting_structure": "a calculated one from the Materials Project"}, "values": {"infrared_active_lines": 12, "strongest_line_cm-1": 79, "its_intensity_km_per_mol": 192, "total_intensity_km_per_mol": 1009, "highest_polar_longitudinal_frequency_cm-1": 193, "lines": [{"frequency_cm-1": 49, "symmetry": "B3u (∥ a)", "relative_intensity": 5, "raman_active": false, "kinetic_energy": "Ba 91%"}, {"frequency_cm-1": 54, "symmetry": "Au", "relative_intensity": null, "raman_active": false, "kinetic_energy": "Ba 99%"}, {"frequency_cm-1": 54, "symmetry": "Ag", "relative_intensity": null, "raman_active": true, "kinetic_energy": "Ba 91%"}, {"frequency_cm-1": 64, "symmetry": "B1g", "relative_intensity": null, "raman_active": true, "kinetic_energy": "Ba 94%"}, {"frequency_cm-1": 64, "symmetry": "B2g", "relative_intensity": null, "raman_active": true, "kinetic_energy": "Ba 90%"}, {"frequency_cm-1": 66, "symmetry": "Ag", "relative_intensity": null, "raman_active": true, "kinetic_energy": "Ba 77%, Ge 18%"}, {"frequency_cm-1": 67, "symmetry": "B3g", "relative_intensity": null, "raman_active": true, "kinetic_energy": "Ba 98%"}, {"frequency_cm-1": 69, "symmetry": "B1u (∥ c)", "relative_intensity": 15, "raman_active": false, "kinetic_energy": "Ba 70%, Ca 17%"}, {"frequency_cm-1": 79, "symmetry": "B2u (∥ b)", "relative_intensity": 100, "raman_active": false, "kinetic_energy": "Ge 51%, Ba 43%"}, {"frequency_cm-1": 84, "symmetry": "Au", "relative_intensity": null, "raman_active": false, "kinetic_energy": "Ge 82%, Ca 17%"}, {"frequency_cm-1": 84, "symmetry": "B2g", "relative_intensity": null, "raman_active": true, "kinetic_energy": "Ba 95%"}, {"frequency_cm-1": 88, "symmetry": "B3u (∥ a)", "relative_intensity": 68, "raman_active": false, "kinetic_energy": "Ge 46%, Ba 42%"}, {"frequency_cm-1": 94, "symmetry": "Ag", "relative_intensity": null, "raman_active": true, "kinetic_energy": "Ge 59%, Ba 22%, Ca 19%"}, {"frequency_cm-1": 95, "symmetry": "B1u (∥ c)", "relative_intensity": 50, "raman_active": false, "kinetic_energy": "Ge 66%, Ba 27%"}, {"frequency_cm-1": 95, "symmetry": "B3g", "relative_intensity": null, "raman_active": true, "kinetic_energy": "Ge 88%"}, {"frequency_cm-1": 98, "symmetry": "B1g", "relative_intensity": null, "raman_active": true, "kinetic_energy": "Ge 95%"}, {"frequency_cm-1": 110, "symmetry": "B1u (∥ c)", "relative_intensity": 24, "raman_active": false, "kinetic_energy": "Ge 62%, Ba 36%"}, {"frequency_cm-1": 111, "symmetry": "Ag", "relative_intensity": null, "raman_active": true, "kinetic_energy": "Ge 93%"}, {"frequency_cm-1": 124, "symmetry": "B2g", "relative_intensity": null, "raman_active": true, "kinetic_energy": "Ge 97%"}, {"frequency_cm-1": 130, "symmetry": "B3u (∥ a)", "relative_intensity": 5, "raman_active": false, "kinetic_energy": "Ge 89%"}, {"frequency_cm-1": 138, "symmetry": "B2g", "relative_intensity": null, "raman_active": true, "kinetic_energy": "Ge 90%"}, {"frequency_cm-1": 155, "symmetry": "B3u (∥ a)", "relative_intensity": 65, "raman_active": false, "kinetic_energy": "Ca 76%, Ge 20%", "motion": "stretches Ca–Ge"}, {"frequency_cm-1": 156, "symmetry": "B2g", "relative_intensity": null, "raman_active": true, "kinetic_energy": "Ca 95%", "motion": "stretches Ca–Ge"}, {"frequency_cm-1": 159, "symmetry": "B1u (∥ c)", "relative_intensity": 56, "raman_active": false, "kinetic_energy": "Ca 77%, Ge 16%", "motion": "stretches Ca–Ge"}, {"frequency_cm-1": 162, "symmetry": "Ag", "relative_intensity": null, "raman_active": true, "kinetic_energy": "Ca 80%", "motion": "stretches Ca–Ge"}, {"frequency_cm-1": 164, "symmetry": "Au", "relative_intensity": null, "raman_active": false, "kinetic_energy": "Ca 82%, Ge 18%", "motion": "stretches Ca–Ge"}, {"frequency_cm-1": 166, "symmetry": "B2u (∥ b)", "relative_intensity": 90, "raman_active": false, "kinetic_energy": "Ca 78%, Ge 20%", "motion": "stretches Ca–Ge"}, {"frequency_cm-1": 175, "symmetry": "B3g", "relative_intensity": null, "raman_active": true, "kinetic_energy": "Ca 90%", "motion": "stretches Ca–Ge"}, {"frequency_cm-1": 177, "symmetry": "Ag", "relative_intensity": null, "raman_active": true, "kinetic_energy": "Ca 88%", "motion": "stretches Ca–Ge"}, {"frequency_cm-1": 180, "symmetry": "B1u (∥ c)", "relative_intensity": 31, "raman_active": false, "kinetic_energy": "Ca 81%", "motion": "stretches Ca–Ge"}, {"frequency_cm-1": 181, "symmetry": "B2g", "relative_intensity": null, "raman_active": true, "kinetic_energy": "Ca 89%", "motion": "stretches Ca–Ge"}, {"frequency_cm-1": 181, "symmetry": "B3u (∥ a)", "relative_intensity": 18, "raman_active": false, "kinetic_energy": "Ca 81%", "motion": "stretches Ca–Ge"}, {"frequency_cm-1": 181, "symmetry": "B1g", "relative_intensity": null, "raman_active": true, "kinetic_energy": "Ca 91%", "motion": "stretches Ca–Ge"}]}, "ground_state": {"method": "r²SCAN", "program": "dft", "energy_above_hull_meV_per_atom": 0, "magnetic_order": "none"}, "notes_on_the_results": {"notes": ["The second strongest line, at 166 cm⁻¹, is 90% as strong as the strongest, so a small error could make them change places.", "The Born charges, as means over directions and each element's atoms, are 2.47 for Ba, 1.64 for Ca and −4.11 for Ge.", "The remaining notes are on the crystal's structure and ground state.", "In r²SCAN, a gap as narrow as this crystal's is often half the real one, or less."]}, "run_times": {"this_property": ["r²SCAN DFPT Γ-point phonons, permittivity and Born charges with their ground state (12 atoms, 90 k-points, further k-points of its own for the field's response): 8.9 min on 4 vCPUs (Intel Xeon 6975P-C)."]}}